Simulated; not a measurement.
{"formula": "Ca2GaSbP", "space_group": "P2_1/m", "property": "plasma frequency and Fermi velocity", "method": {"name": "r²SCAN+rVV10", "program": "The DFT code and BoltzTraP2 26.3.1", "known_error": "In our tests on 28 metals, its plasma frequencies missed the measured ones by 13% in the median and were mostly too high, most of all in the magnets Fe and FeSn, at 1.7 and 2.6 times the measured."}, "notes": ["BoltzTraP2 interpolated the bands from 216 irreducible k-points. The sums over the Fermi surface are at 300 K, without spin–orbit coupling. The plasma frequency is Drude's, unscreened. All electrons are taken to have one mean free path λ, which isn't calculated. Correlations that make electrons heavier are left out."], "structure": {"cell": {"a": 7.174, "b": 4.201, "c": 9.226, "beta": 106.69}, "sites": [["Ca", "2e", 0.2109, 0.25, 0.3914], ["Ca", "2e", 0.2184, 0.25, 0.9774], ["Ga", "2e", 0.4959, 0.25, 0.7846], ["Sb", "2e", 0.7281, 0.25, 0.3238], ["P", "2e", 0.8241, 0.25, 0.8186]], "relaxed_in": "r²SCAN+rVV10", "starting_structure": "a calculated one from the Alexandria database"}, "values": {"plasma_frequency_eV": 2.11, "rms_fermi_velocity_1e5_m_per_s": 3.37, "resistivity_times_mean_free_path_1e-16_ohm_m2": 40.3, "lowest_plasma_frequency_eV": 1.49, "highest_plasma_frequency_eV": 2.67, "resistivity_times_mean_free_path_along_best_axis_1e-16_ohm_m2": 28.5, "resistivity_times_mean_free_path_along_worst_axis_1e-16_ohm_m2": 66.8}, "ground_state": {"method": "r²SCAN+rVV10", "program": "dft", "energy_above_hull_meV_per_atom": 120, "magnetic_order": "none"}, "notes_on_the_results": {"notes": ["The plasma frequency is 2.67 eV along b, 2.02 normal to the bc plane and 1.49 along c, with a root mean square of 2.11. On their own k-mesh, these sums have 0.40 states per eV and atom at the Fermi level.", "The resistivity times λ is 28.5 × 10⁻¹⁶ Ω m² along b, 41.0 at 12° from the normal to the bc plane and 66.8 at 12° from c, with a harmonic mean of 40.3."]}, "run_times": {"this_property": ["r²SCAN+rVV10 single point with band energies, 3 runs (10 atoms, 168 k-points): from 7 s (bands at 84 k-points) to 32 s (bands at 320 k-points) on 16 vCPUs, summing to 52 s.", "BoltzTraP2, band interpolation and Boltzmann transport, 2 runs (10 atoms, 2 bands): 2 s (84 irreducible k-points) and 2 s (216 irreducible k-points) on 4 vCPUs (AMD EPYC).", "Together these used 14 vCPU-minutes."]}}